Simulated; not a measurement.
{"material": "amorphous SiO₂/largely crystalline HfO₂ with an oxide layer of 75% Ti and 25% Li", "family": "dipole layers between amorphous silica and largely crystalline hafnia", "design": {"dopant": "Li", "codopant": "Ti", "share": 75}, "added_cations_1e14_per_cm2": {"Li": 1.81, "Ti": 5.44}, "method": "Learned potentials made this structure. NEP89 quenched the two films, and PET-MAD relaxed them, and then, with every mass set to 25 u, melted the middle of the stack at 5000 K, held it at 3200 K for 4.5 ps, cooled it to 1400 K in 9 ps and then to 100 K, and relaxed it. r²SCAN at 500 eV (PAW, Γ point, dipole correction) then relaxed it for up to 12 steps, towards 0.12 eV/Å. Atoms tagged 0 stayed where the potentials put them, and those tagged 2 moved as one body. The undoped stacks' and crystalline oxides' values were calculated beforehand in the DFT code, with the same PAW files. A threshold shift is the vacuum step of a blank, which is the same stack with a layer of HfO₂, less this stack's.", "check_against_measurements": "This method missed its check: for six elements, differences between mean shifts were 0.32 V off, where 0.25 was allowed and predicting no change gives 0.44. That supports a large change's direction, and not its size. The other quantities are unchecked. No measured shift was compared for Li. Measured with Ti alone, in other stacks: about +0.25 V for 1 nm of its oxide (Maeng et al., Applied Physics Letters 96, 082905, 2010).", "limits": "There is no silicon channel, gate metal or fixed charge, and the layer was put at the interface by hand. The potentials have no explicit long-range electrostatics. PET-MAD's energies favour large dipoles more than r²SCAN's do, so it probably exaggerates differences between layers. The slab's free faces can set its gap. The melt's height is fixed by an assumed volume for each oxide, which the added thickness mostly repeats.", "note": "This is one small glass. Its step scatters from glass to glass by 0.6 to 1.2 V, depending on the layer, so only the mean of many is a prediction. A state's shares are as the DFT code divides it among the atoms, and another division would give other shares.", "zero_of_the_shifts": "The blank only adds HfO₂ to HfO₂, which should shift nothing, yet its vacuum step lies 0.26 ± 0.05 V from that of the stack with no layer, for an unknown cause. So the zero of these shifts is unsure by about that much, and those from the blank were mostly more negative than the measured ones.", "threshold_shift_of_all_cells_V": {"mean": -0.454, "standard_error": 0.077, "cells": 128, "mean_from_the_stack_with_no_layer": -0.189}, "r2SCAN": {"vacuum_step_hafnia_less_silica_eV": -1.455, "slab_gap_eV": 3.001, "highest_filled_state_shares": {"Si": 0.0, "O": 0.95, "Hf": 0.04, "Li": 0.0, "Ti": 0.0}, "lowest_empty_state_shares": {"Si": 0.0, "O": 0.23, "Hf": 0.02, "Li": 0.0, "Ti": 0.75}, "threshold_shift_V": -0.34, "largest_force_left_eV_per_angstrom": 0.095, "dopants": {"Li": {"effective_coordination_number": 2.94, "oxygen_bond_angstrom": 1.946, "share_of_its_oxygens_on_Si": 0.5, "share_of_its_oxygens_on_Hf": 0.33}, "Ti": {"effective_coordination_number": 4.12, "oxygen_bond_angstrom": 1.851, "share_of_its_oxygens_on_Si": 0.3, "share_of_its_oxygens_on_Hf": 0.5}}, "Si_O_Si_bridges": 44, "oxygens_on_one_Si": 8, "O_O_bonds": 0}, "structure_from_the_learned_potentials": {"cell_angstrom": [10.5, 10.5, 29.0], "elements": "Si O O Si O O Si O O O O O O O O O O O Si Si O Si O O O O Si Si O O Si O O Si Si O Si O Si Si O O O O Si Si O O O O O O O Si Si O O O Si Si Si O O Si O O O Si O O O Si O O O O Hf O O O O Hf O O O O Hf O O O O O O Hf O Hf O O Hf O O O O Hf Hf Hf Hf Hf O Hf Hf Hf Hf O Hf Hf Hf O Hf O O O O Hf O Hf O O O O O O O O O O Hf O O Hf O Hf O O O Li O O Li Ti O O O O O Ti Ti O O Ti O O Ti O Ti", "tags": "001001101000110110010000100110111011001001111000011011011100100101110101111211211112112222121222212212221121211121221122111221112212122211222112111111111111111111111", "positions_angstrom": [[9.808, 4.388, 6.256], [6.827, 3.411, 8.05], [8.532, 5.431, 11.741], [0.954, 9.727, 6.703], [6.502, 7.398, 5.707], [3.338, 8.571, 9.367], [3.025, 4.5, 9.437], [2.878, 5.903, 8.612], [8.548, 7.44, 10.056], [0.759, 0.532, 5.717], [5.803, 4.938, 6.259], [9.678, 7.114, 7.711], [10.438, 3.601, 14.194], [6.596, 0.45, 12.48], [9.866, 4.404, 7.87], [2.51, 7.086, 11.764], [10.215, 1.554, 12.28], [4.779, 7.23, 7.544], [6.358, 0.833, 6.691], [9.332, 1.935, 10.97], [8.28, 4.0, 5.861], [10.03, 7.358, 6.148], [0.396, 3.266, 5.763], [7.738, 0.859, 7.59], [6.399, 4.344, 10.405], [0.888, 8.255, 6.022], [6.811, 3.658, 6.453], [9.525, 6.509, 10.979], [1.852, 9.526, 11.317], [4.859, 0.7, 7.407], [0.13, 4.258, 9.267], [1.067, 8.628, 16.825], [6.6, 4.215, 13.023], [3.263, 0.778, 7.842], [5.813, 3.263, 9.33], [3.297, 4.772, 11.027], [3.914, 7.117, 8.887], [10.159, 9.804, 7.725], [5.44, 1.049, 11.494], [6.037, 6.415, 6.902], [4.265, 3.652, 8.868], [8.692, 1.542, 14.375], [5.821, 1.771, 10.05], [1.653, 3.756, 9.133], [3.856, 6.243, 11.47], [0.844, 1.93, 6.568], [7.196, 6.24, 8.061], [6.655, 10.052, 5.71], [10.175, 5.834, 5.581], [0.839, 1.15, 14.615], [0.059, 5.665, 10.07], [2.39, 1.992, 7.131], [10.417, 7.54, 11.86], [3.143, 9.852, 10.351], [7.415, 8.677, 6.104], [5.569, 8.587, 16.267], [9.97, 3.154, 10.182], [3.017, 0.709, 9.445], [9.21, 0.554, 8.237], [8.287, 7.394, 8.479], [10.164, 2.056, 13.87], [6.299, 2.237, 5.846], [8.869, 8.301, 5.46], [1.393, 8.173, 12.172], [10.222, 1.77, 7.768], [4.812, 1.286, 17.555], [8.012, 2.686, 11.572], [7.448, 4.21, 11.627], [7.6, 8.695, 7.747], [9.088, 0.72, 9.884], [2.43, 9.941, 7.371], [5.338, 3.23, 13.496], [2.291, 3.1, 16.404], [7.34, 5.149, 18.904], [4.274, 9.412, 18.404], [6.256, 8.953, 23.529], [0.893, 6.054, 19.059], [2.217, 7.834, 19.295], [2.758, 8.956, 23.531], [8.14, 9.919, 17.845], [9.995, 10.404, 19.868], [0.59, 4.473, 16.048], [3.202, 2.524, 19.28], [4.503, 6.55, 21.526], [9.968, 5.479, 17.456], [6.157, 6.05, 15.199], [4.501, 2.552, 23.103], [9.754, 6.514, 23.488], [1.004, 9.275, 21.717], [2.754, 3.701, 23.54], [4.556, 6.16, 18.059], [6.252, 1.26, 23.473], [4.22, 4.171, 14.172], [2.755, 10.39, 21.997], [0.997, 1.305, 21.518], [6.256, 10.391, 22.0], [4.5, 1.3, 21.517], [1.133, 3.874, 18.849], [9.756, 10.394, 22.003], [9.756, 8.958, 23.535], [9.65, 5.306, 19.931], [4.506, 9.273, 21.712], [8.005, 1.304, 21.521], [4.506, 7.806, 23.107], [1.1, 1.977, 19.517], [8.178, 0.782, 19.332], [1.002, 2.552, 23.108], [9.012, 3.85, 18.257], [6.249, 3.701, 23.53], [0.926, 9.245, 18.744], [8.161, 6.949, 19.365], [3.207, 4.299, 18.147], [8.007, 7.807, 23.108], [6.282, 7.636, 19.707], [6.253, 5.141, 22.006], [2.753, 5.142, 22.013], [4.288, 7.441, 19.493], [7.983, 9.35, 14.753], [1.005, 7.809, 23.112], [9.753, 1.262, 23.478], [7.484, 2.263, 18.203], [2.48, 0.066, 19.916], [3.109, 0.168, 15.735], [9.755, 5.144, 22.014], [8.008, 6.553, 21.525], [6.333, 5.662, 17.176], [7.529, 4.128, 16.452], [6.263, 0.267, 19.929], [8.005, 4.027, 21.72], [8.009, 9.275, 21.715], [2.874, 5.434, 19.867], [2.755, 6.514, 23.484], [10.072, 7.758, 19.126], [2.75, 1.259, 23.468], [1.004, 4.028, 21.725], [6.258, 6.511, 23.478], [6.275, 2.465, 16.628], [0.462, 6.257, 14.986], [4.5, 4.024, 21.715], [8.003, 2.555, 23.107], [9.752, 3.704, 23.54], [4.33, 0.803, 19.42], [9.593, 2.39, 19.566], [1.001, 6.555, 21.53], [6.428, 0.351, 15.995], [7.69, 4.853, 14.65], [1.465, 8.608, 13.732], [4.829, 6.436, 12.713], [2.104, 10.371, 13.926], [1.752, 1.387, 16.207], [1.141, 0.774, 17.836], [7.67, 7.278, 17.32], [4.738, 2.287, 12.323], [3.271, 6.978, 15.164], [4.763, 6.718, 10.206], [1.524, 7.58, 15.38], [4.556, 5.98, 14.431], [4.412, 10.28, 11.294], [1.978, 5.649, 17.236], [4.633, 10.063, 16.682], [5.011, 3.913, 17.169], [10.056, 2.94, 16.791], [7.399, 8.983, 16.476], [6.038, 2.264, 14.582], [7.276, 0.458, 14.232]]}, "structure_after_r2SCAN": {"cell_angstrom": [10.5, 10.5, 29.0], "elements": "Si O O Si O O Si O O O O O O O O O O O Si Si O Si O O O O Si Si O O Si O O Si Si O Si O Si Si O O O O Si Si O O O O O O O Si Si O O O Si Si Si O O Si O O O Si O O O Si O O O O Hf O O O O Hf O O O O Hf O O O O O O Hf O Hf O O Hf O O O O Hf Hf Hf Hf Hf O Hf Hf Hf Hf O Hf Hf Hf O Hf O O O O Hf O Hf O O O O O O O O O O Hf O O Hf O Hf O O O Li O O Li Ti O O O O O Ti Ti O O Ti O O Ti O Ti", "tags": "001001101000110110010000100110111011001001111000011011011100100101110101111211211112112222121222212212221121211121221122111221112212122211222112111111111111111111111", "positions_angstrom": [[9.808, 4.388, 6.256], [6.827, 3.411, 8.05], [8.47, 5.387, 11.749], [0.954, 9.727, 6.703], [6.502, 7.398, 5.707], [3.297, 8.554, 9.332], [3.016, 4.492, 9.425], [2.878, 5.903, 8.612], [8.518, 7.411, 10.057], [0.759, 0.532, 5.717], [5.803, 4.938, 6.259], [9.678, 7.114, 7.711], [10.324, 3.373, 14.176], [6.599, 0.318, 12.376], [9.866, 4.404, 7.87], [2.465, 7.02, 11.716], [10.144, 1.401, 12.264], [4.779, 7.23, 7.544], [6.358, 0.833, 6.691], [9.313, 1.873, 10.961], [8.28, 4.0, 5.861], [10.03, 7.358, 6.148], [0.396, 3.266, 5.763], [7.738, 0.859, 7.59], [6.362, 4.298, 10.422], [0.888, 8.255, 6.022], [6.811, 3.658, 6.453], [9.47, 6.46, 10.986], [1.838, 9.472, 11.322], [4.859, 0.7, 7.407], [0.111, 4.213, 9.276], [0.946, 8.333, 16.797], [6.549, 4.076, 13.033], [3.263, 0.778, 7.842], [5.803, 3.234, 9.322], [3.303, 4.736, 11.012], [3.914, 7.117, 8.887], [10.159, 9.804, 7.725], [5.449, 0.956, 11.412], [6.037, 6.415, 6.902], [4.265, 3.652, 8.868], [8.597, 1.287, 14.367], [5.83, 1.714, 9.981], [1.644, 3.754, 9.113], [3.838, 6.209, 11.464], [0.844, 1.93, 6.568], [7.196, 6.24, 8.061], [6.655, 10.052, 5.71], [10.175, 5.834, 5.581], [0.724, 0.902, 14.586], [-0.001, 5.61, 10.084], [2.39, 1.992, 7.131], [10.372, 7.496, 11.842], [3.108, 9.82, 10.329], [7.415, 8.677, 6.104], [5.452, 8.282, 16.177], [9.998, 3.078, 10.187], [2.981, 0.694, 9.441], [9.21, 0.554, 8.237], [8.287, 7.394, 8.479], [10.063, 1.828, 13.863], [6.299, 2.237, 5.846], [8.869, 8.301, 5.46], [1.356, 8.103, 12.144], [10.222, 1.77, 7.768], [4.734, 0.921, 17.525], [7.999, 2.641, 11.544], [7.408, 4.147, 11.643], [7.6, 8.695, 7.747], [9.067, 0.673, 9.869], [2.43, 9.941, 7.371], [5.284, 3.067, 13.458], [2.178, 2.79, 16.371], [7.208, 4.788, 18.879], [4.131, 9.054, 18.335], [6.119, 8.538, 23.486], [0.768, 5.687, 19.051], [2.085, 7.464, 19.257], [2.621, 8.541, 23.488], [7.986, 9.597, 17.759], [9.837, 10.008, 19.832], [0.469, 4.201, 16.027], [3.081, 2.14, 19.236], [4.366, 6.135, 21.484], [9.826, 5.143, 17.428], [6.042, 5.779, 15.213], [4.364, 2.137, 23.06], [9.617, 6.099, 23.445], [0.867, 8.86, 21.675], [2.617, 3.286, 23.498], [4.408, 5.798, 18.029], [6.115, 0.844, 23.431], [4.125, 3.992, 14.09], [2.618, 9.975, 21.955], [0.86, 0.889, 21.475], [6.119, 9.976, 21.958], [4.363, 0.885, 21.475], [0.993, 3.51, 18.829], [9.619, 9.979, 21.961], [9.619, 8.543, 23.493], [9.511, 4.925, 19.896], [4.368, 8.858, 21.669], [7.868, 0.888, 21.479], [4.369, 7.391, 23.065], [0.974, 1.622, 19.504], [8.038, 0.423, 19.286], [0.865, 2.137, 23.065], [8.897, 3.479, 18.21], [6.112, 3.286, 23.488], [0.795, 8.889, 18.726], [8.037, 6.581, 19.327], [3.082, 3.932, 18.109], [7.87, 7.392, 23.066], [6.141, 7.255, 19.658], [6.116, 4.726, 21.964], [2.616, 4.727, 21.971], [4.147, 7.068, 19.465], [7.862, 9.059, 14.659], [0.868, 7.393, 23.07], [9.616, 0.847, 23.436], [7.366, 1.908, 18.157], [2.344, -0.327, 19.873], [2.966, -0.111, 15.706], [9.618, 4.729, 21.972], [7.871, 6.137, 21.483], [6.198, 5.31, 17.174], [7.408, 3.807, 16.416], [6.13, -0.111, 19.887], [7.868, 3.611, 21.678], [7.872, 8.86, 21.673], [2.747, 5.052, 19.842], [2.618, 6.098, 23.441], [9.946, 7.389, 19.091], [2.613, 0.844, 23.426], [0.867, 3.613, 21.683], [6.121, 6.096, 23.436], [6.167, 2.136, 16.576], [0.377, 6.0, 14.964], [4.363, 3.608, 21.673], [7.866, 2.14, 23.065], [9.615, 3.288, 23.497], [4.2, 0.414, 19.371], [9.47, 2.006, 19.52], [0.864, 6.14, 21.487], [6.301, 0.054, 15.874], [7.577, 4.645, 14.67], [1.418, 8.454, 13.72], [4.777, 6.361, 12.736], [2.043, 10.192, 13.926], [1.6, 1.096, 16.209], [0.995, 0.441, 17.82], [7.515, 6.95, 17.288], [4.726, 2.18, 12.228], [3.151, 6.744, 15.183], [4.748, 6.725, 10.216], [1.41, 7.349, 15.325], [4.456, 5.788, 14.417], [4.42, 10.194, 11.216], [1.854, 5.292, 17.24], [4.502, 9.743, 16.624], [4.892, 3.553, 17.143], [9.964, 2.616, 16.735], [7.275, 8.652, 16.388], [5.926, 2.042, 14.524], [7.194, 0.194, 14.16]]}, "run_times": ["melt and quench of 2 cells with the learned potential PET-MAD, 64 runs (165 atoms): 2,270 to 5,485 s each on 4 vCPUs (AMD EPYC, Intel Xeon).", "r²SCAN relaxation, 128 runs (165 atoms): 124 to 843 s each on 16 vCPUs (AMD EPYC, Intel Xeon).", "HSE06 single point, 4 runs (165 atoms): 485 to 1,230 s each on 16 vCPUs (AMD EPYC, Intel Xeon)."]}